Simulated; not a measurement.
{"material": "amorphous Si₅₀Te₅₀", "family": "selector and phase-change alloys", "design": {"base": "Si", "second": "Te", "second_percent": 50, "third": null, "third_percent": 0, "fourth": null, "fourth_percent": 0}, "nominal_atomic_percent": {"Si": 50.0, "Te": 50.0}, "method": "One cell of this glass, which learned potentials quenched from the melt and DFT then relaxed. One cell's values scatter about the glass's. The melts were cooled under a load, which was chosen to bring six trial glasses near their measured densities. So fast a quench leaves more disorder than a real glass has, and the composition may really crystallise or unmix. VASP then calculated the cells in r²SCAN+rVV10 at one k-point, without spin. A cell counts as relaxed if no force is over 0.15 eV/Å. A learned potential proposes how the ions follow a strain or a field, and directions in which it slides are pinned. That can leave one cell's modulus a fifth too high. The moduli are Voigt's averages, an upper bound. Neighbours are counted within 0.4 Å of the sum of their covalent radii but not across four-membered rings, and their means are over the atoms. The mean bond length averages each kind of bond's median. The formation energy is from the elements' crystals and molecules, whose runs had their own cutoff and k-meshes, with no correction. The electrons' responses are plain r²SCAN's. The spectrum is of independent electrons on a finer mesh, with the empty bands raised by HSE06's shift. Tauc's line is fitted where α is 100,000 to 400,000 per cm. The index is at 1550 nm, from that spectrum alone. The index leaves out the defects' absorption, below the Tauc gap or under 0.25 eV in r²SCAN. A nearly gapless cell's index can be a fifth from the others'.", "check_against_measurements": {"summary": "Against measurements on chalcogenide films and glasses, this method's mean error, and its root-mean-square error in a change, were: density 3% low and 4% (32 cases, and 1 with no value); Young's modulus 14% low and 20% (32 cases); index 7% high and 11% (18 cases); dielectric constant κ 4% high and 24% (8 cases, and 2 with no value); Tauc gap 22% low and 29% (27 cases). Over amorphous materials of all sorts, they were 1% high and 2% for 50 bond lengths, and 1% high and 13% for 53 coordination numbers. Between like materials the Tauc gap did no better than predicting no change. There were too few cases to judge dielectric constant κ. No formation energy or thermal conductivity was compared.", "properties": {"density": {"bar": "met", "least_change_taken_as_resolved": "10%"}, "Young's modulus": {"bar": "missed, with an error in a change of 20%, against a bar of 13% and 44% for predicting no change", "least_change_taken_as_resolved": "22%"}, "refractive index": {"bar": "missed, with an error in a change of 11%, against a bar of 3.5% and 22% for predicting no change", "least_change_taken_as_resolved": "13%"}, "mean bond length": {"bar": "missed, with an error in a change of 2.7% among films, against a bar of 2% and 22% for predicting no change", "least_change_taken_as_resolved": "4%"}, "mean coordination number": {"bar": "missed, with an error in a change of 13% (15% among films), against a bar of 10% and 69% for predicting no change", "least_change_taken_as_resolved": "17%"}}, "failed": {"Tauc gap, between like materials": "an error in a change of 29%, against a bar of 9% and 24% for predicting no change"}}, "atoms_in_the_cell": {"Si": 50, "Te": 50}, "density_g_per_cm3": 4.124, "youngs_modulus_gpa": 29.991, "mean_coordination": 3.0, "mean_bond_length_angstrom": 2.487, "formation_energy_ev_per_atom": 0.061, "static_dielectric_constant": 12.105, "refractive_index": 3.189, "tauc_gap_ev": 1.025, "bulk_modulus_gpa": 20.439, "shear_modulus_gpa": 11.944, "electronic_dielectric_constant": 9.399, "hse06_gap_between_levels_at_gamma_ev": 1.05, "failures": [], "structure_from_the_learned_potential": {"cubic_cell_side_angstrom": 14.535, "positions_angstrom": {"Si": [[6.824, 10.7, 2.05], [13.812, 5.849, 6.023], [3.495, 0.642, 10.095], [11.59, 11.141, 7.924], [7.764, 6.868, 4.168], [12.403, 1.441, 0.314], [2.289, 2.423, 11.022], [2.075, 11.85, 9.362], [0.453, 10.839, 8.099], [5.417, 10.211, 3.943], [7.21, 4.146, 6.966], [13.114, 7.668, 9.272], [11.293, 8.729, 5.142], [0.881, 12.438, 14.301], [13.161, 10.048, 9.337], [7.406, 6.224, 8.048], [14.177, 12.766, 6.983], [13.242, 10.7, 11.647], [3.846, 5.363, 7.95], [2.003, 14.003, 1.11], [0.701, 11.816, 12.068], [9.778, 13.634, 1.737], [3.164, 13.643, 8.381], [0.323, 4.228, 14.171], [0.295, 6.982, 7.785], [6.777, 8.627, 0.842], [13.062, 14.313, 3.645], [3.527, 12.32, 1.801], [10.254, 1.99, 14.079], [8.856, 8.226, 14.431], [13.236, 12.357, 4.898], [5.002, 3.391, 7.371], [6.832, 10.48, 12.448], [11.489, 10.998, 5.549], [14.012, 6.967, 11.39], [6.049, 7.09, 2.464], [1.73, 5.522, 8.992], [11.045, 6.794, 8.377], [3.006, 4.218, 2.069], [7.744, 7.806, 6.33], [1.322, 2.336, 13.166], [6.227, 12.867, 9.828], [2.847, 4.436, 4.431], [12.089, 14.008, 1.573], [9.02, 11.476, 2.52], [9.944, 8.367, 7.021], [5.167, 2.065, 9.31], [7.444, 1.601, 9.746], [9.935, 7.719, 3.514], [12.991, 7.283, 4.375]], "Te": [[0.324, 11.208, 3.345], [0.771, 3.185, 9.144], [1.49, 8.981, 6.732], [12.036, 13.606, 8.123], [7.652, 2.96, 11.844], [5.355, 6.842, 9.342], [2.717, 10.501, 11.366], [3.876, 12.173, 4.311], [1.615, 6.051, 0.816], [0.569, 13.65, 10.392], [13.574, 3.249, 1.583], [13.274, 8.639, 13.124], [5.43, 4.823, 1.564], [4.888, 13.891, 11.745], [13.053, 11.839, 0.635], [8.052, 4.382, 4.584], [14.518, 8.419, 2.714], [1.993, 6.663, 11.229], [9.343, 10.31, 8.574], [1.435, 0.008, 6.772], [5.797, 12.639, 0.788], [9.171, 6.076, 9.878], [11.731, 1.729, 4.552], [3.26, 1.297, 14.462], [9.258, 0.914, 3.456], [3.948, 8.431, 2.901], [3.75, 6.453, 5.672], [9.077, 11.613, 5.036], [0.467, 3.795, 5.195], [6.046, 10.378, 9.938], [8.812, 2.372, 7.775], [2.302, 10.455, 0.538], [13.87, 0.755, 12.907], [9.168, 9.266, 12.229], [11.778, 4.75, 7.063], [10.445, 9.43, 1.627], [5.517, 13.581, 7.48], [13.112, 4.856, 12.457], [8.799, 14.434, 14.096], [4.102, 2.35, 5.246], [11.583, 12.329, 12.624], [11.517, 5.872, 2.85], [5.345, 8.528, 13.346], [9.503, 5.944, 13.683], [9.203, 3.772, 1.004], [1.001, 0.336, 3.29], [5.977, 9.65, 6.38], [4.442, 3.745, 11.209], [10.388, 2.648, 11.676], [8.538, 13.835, 10.068]]}}, "structure_relaxed_by_dft": {"cubic_cell_side_angstrom": 14.635, "positions_angstrom": {"Si": [[6.897, 10.822, 2.089], [13.95, 5.87, 6.097], [3.527, 0.648, 10.158], [11.681, 11.232, 7.978], [7.8, 6.963, 4.22], [12.49, 1.406, 0.322], [2.3, 2.415, 11.099], [2.09, 11.952, 9.428], [0.48, 10.897, 8.174], [5.482, 10.325, 3.981], [7.189, 4.244, 7.045], [13.196, 7.745, 9.31], [11.374, 8.759, 5.183], [0.854, 12.44, 14.377], [13.258, 10.126, 9.378], [7.426, 6.324, 8.101], [14.328, 12.817, 7.007], [13.338, 10.751, 11.695], [3.862, 5.401, 8.046], [1.976, 14.039, 1.069], [0.686, 11.905, 12.111], [9.881, 13.706, 1.777], [3.198, 13.732, 8.45], [0.318, 4.218, 14.205], [0.31, 7.026, 7.858], [6.836, 8.755, 0.891], [13.18, 14.283, 3.651], [3.533, 12.381, 1.782], [10.327, 1.993, 14.2], [8.892, 8.288, 14.57], [13.381, 12.349, 4.936], [4.995, 3.437, 7.444], [6.967, 10.633, 12.604], [11.632, 11.005, 5.607], [14.084, 7.035, 11.443], [6.116, 7.187, 2.488], [1.745, 5.558, 9.08], [11.141, 6.845, 8.411], [3.041, 4.24, 2.102], [7.81, 7.898, 6.377], [1.31, 2.297, 13.242], [6.28, 12.99, 9.909], [2.885, 4.529, 4.452], [12.192, 14.049, 1.582], [9.122, 11.529, 2.552], [10.029, 8.424, 7.072], [5.175, 2.112, 9.376], [7.456, 1.645, 9.799], [9.995, 7.763, 3.571], [13.089, 7.312, 4.479]], "Te": [[0.296, 11.195, 3.316], [0.765, 3.224, 9.23], [1.489, 9.037, 6.794], [12.102, 13.718, 7.994], [7.684, 2.985, 11.916], [5.378, 6.908, 9.426], [2.805, 10.7, 11.484], [3.835, 12.23, 4.311], [1.61, 6.02, 0.787], [0.526, 13.737, 10.416], [13.659, 3.261, 1.533], [13.353, 8.699, 13.179], [5.453, 4.931, 1.555], [4.936, 14.03, 11.827], [13.091, 11.872, 0.584], [8.099, 4.483, 4.686], [14.558, 8.44, 2.737], [1.967, 6.753, 11.295], [9.416, 10.409, 8.609], [1.48, 14.613, 6.802], [5.833, 12.771, 0.853], [9.231, 6.135, 9.894], [11.886, 1.681, 4.433], [3.247, 1.214, 14.523], [9.341, 0.845, 3.53], [4.018, 8.504, 3.001], [3.773, 6.504, 5.779], [9.235, 11.668, 5.085], [0.487, 3.847, 5.178], [6.138, 10.493, 10.095], [8.794, 2.437, 7.809], [2.338, 10.512, 0.485], [13.916, 0.791, 12.96], [9.226, 9.207, 12.318], [11.917, 4.772, 7.159], [10.523, 9.466, 1.67], [5.553, 13.684, 7.54], [13.18, 4.937, 12.53], [8.893, 14.511, 14.227], [4.165, 2.44, 5.27], [11.634, 12.34, 12.685], [11.584, 5.888, 2.98], [5.387, 8.73, 13.512], [9.417, 5.985, 13.774], [9.246, 3.781, 1.013], [0.988, 0.292, 3.261], [6.125, 9.819, 6.427], [4.443, 3.76, 11.295], [10.441, 2.637, 11.772], [8.586, 13.983, 10.136]]}}, "run_times": ["melt and quench on a learned NEP in LAMMPS, and an anneal on PET-MAD-S 1.6, 6 runs (100 atoms): 1,056 to 1,274 s each on 4 vCPUs (AMD EPYC).", "r²SCAN+rVV10 relaxation in VASP, 6 runs (100 atoms): 402 to 886 s each on 16 vCPUs (AMD EPYC, Intel Xeon).", "r²SCAN response to a field in VASP, 4 runs (100 atoms): 1,320 to 2,054 s each on 16 vCPUs (AMD EPYC, Intel Xeon).", "r²SCAN+rVV10 force constants in VASP, 4 runs (100 atoms): 389 to 677 s each on 16 vCPUs (AMD EPYC, Intel Xeon).", "r²SCAN+rVV10 elastic constants in VASP, 6 runs (100 atoms): 600 to 1,392 s each on 16 vCPUs (AMD EPYC, Intel Xeon).", "HSE06 levels in VASP, 4 runs (100 atoms): 135 to 201 s each on 16 vCPUs (AMD EPYC, Intel Xeon).", "r²SCAN optical spectrum in VASP, 4 runs (100 atoms): 423 to 1,010 s each on 16 vCPUs (AMD EPYC, Intel Xeon)."]}